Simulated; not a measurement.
{"formula": "MnTiO3", "space_group": "Pnma", "property": "electric field gradients and quadrupole couplings", "method": {"name": "r²SCAN+U (U = 1.7 eV on Mn and 1.4 eV on Ti)", "program": "dft", "known_error": "In our tests on 74 crystals, none a known magnet or with a U, 83 quadrupole couplings lay typically 10% from the measured ones, but small ones can be far off, and in four salts with nearly degenerate d orbitals Fe's Mössbauer splittings were mostly 1.6 to 3 times too large."}, "notes": ["The gradients are for atoms at rest. Vzz is the tensor's principal value of largest size. A coupling is the size of eQVzz/h, for the isotope's tabulated quadrupole moment Q (Stone, IAEA, INDC(NDS)-0833, 2021). A site's number counts its element's sites in the structure's order.", "The gradients are those of the magnetic state, whose order, uneven filling of the orbitals or slight distortion can give a site a gradient or an asymmetry that the structure's symmetry forbids. Where it makes a site's atoms differ, the largest is given. An NQR line leaves out the hyperfine field of that order, which would split it.", "The remaining notes are on the crystal's structure and ground state.", "A real form can lie above another if it is made at high pressure or temperature. DFT can also misrank two forms, as r²SCAN puts rutile above anatase, and hcp Co above bcc.", "In our tests on oxides of divalent Mn or Ni, the gap in r²SCAN with a U was mostly too narrow, by up to 1.8 eV.", "r²SCAN+U can choose the wrong magnetic order, or give one to a crystal that really has none."], "caution": "The crystal's structure or ground state is in some doubt; see the notes after the results.", "structure": {"cell": {"a": 5.35, "b": 7.494, "c": 5.158}, "sites": [["Mn", "4c", 0.0527, 0.25, 0.4874], ["Ti", "4a", 0, 0, 0], ["O", "4c", 0.4545, 0.25, 0.6146], ["O", "8d", 0.1946, 0.5602, 0.6904]], "relaxed_in": "r²SCAN+U (U = 1.7 eV on Mn and 1.4 eV on Ti)", "starting_structure": "a calculated one from the Materials Project"}, "values": {"sites": {"Mn": {"Vzz_1e21_V_per_m2": -3.4, "asymmetry": 0.31, "Vzz_axis": "at 60° to its shortest bond (to O)", "isotope": "55Mn", "quadrupole_coupling_size_MHz": 27.1, "highest_NQR_line_MHz": 7.98}, "Ti": {"Vzz_1e21_V_per_m2": 1.42, "asymmetry": 0.05, "isotope": "49Ti", "quadrupole_coupling_size_MHz": 8.5, "highest_NQR_line_MHz": 1.82}, "O1": {"Vzz_1e21_V_per_m2": -2.01, "asymmetry": 0.25, "isotope": "17O", "quadrupole_coupling_size_MHz": 1.25, "highest_NQR_line_MHz": 0.369}, "O2": {"Vzz_1e21_V_per_m2": 1.05, "asymmetry": 0.41, "isotope": "17O", "quadrupole_coupling_size_MHz": 0.649, "highest_NQR_line_MHz": 0.189}}}, "ground_state": {"method": "r²SCAN+U", "program": "dft", "energy_above_hull_meV_per_atom": 51, "magnetic_order": "antiferromagnetic"}, "notes_on_the_results": {"notes": ["By Löwdin's projections, Mn's d orbitals hold 5.23 electrons, and dxy + dx²−y² − (dxz + dyz)/2 − dz² is −0.02, with z along the axis of Vzz. These counts move charge from anions to cations, so they compare only between sites with like neighbours, and to about 0.03 electron. A positive imbalance makes Vzz more positive, but uneven p orbitals, which aren't counted, often outweigh it.", "The remaining notes are on the crystal's structure and ground state.", "The crystal lies 51 meV per atom above another structure of this formula, a measured one (COD 9007384) in space group R-3."]}, "run_times": {"this_property": ["r²SCAN+U single point with electric field gradients (20 atoms, 200 k-points, spin-polarised): 25 s on 16 vCPUs (AMD EPYC).", "r²SCAN+U single point (20 atoms, 200 k-points, spin-polarised): 32 s on 16 vCPUs (AMD EPYC).", "Together these used 15 vCPU-minutes."]}}